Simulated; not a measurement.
{"formula": "Lu4O4Se3", "space_group": "Amm2", "property": "spin–orbit splittings at the band edges", "method": {"name": "r²SCAN with spin–orbit coupling", "program": "dft", "known_error": "In our tests on 11 semiconductors with no atom heavier than tellurium, r²SCAN's split-off energies were typically 5% under the measured ones (in Carrier and Wei, arXiv:cond-mat/0403409), while its gaps are usually too narrow, and its spin splittings have had only one test against measurement (Sakano et al., arXiv:1205.3005)."}, "notes": ["The bands, and so the gap, were made self-consistent with spin–orbit coupling, with no atom moved.", "r²SCAN puts lutetium's filled 4f level too high, so it may form the valence top here or mix into it, where a real crystal's doesn't.", "Coordinates of k are in the reciprocal axes of the conventional cell.", "The remaining notes are on the crystal's structure and ground state.", "The gap in r²SCAN is typically 20 to 30% too narrow, by our tests."], "structure": {"cell": {"a": 8.221, "b": 3.746, "c": 12.145}, "sites": [["Lu", "2a", 0, 0, 0], ["Lu", "2b", 0.5, 0, 0.0145], ["Lu", "4c", 0.2387, 0, 0.6742], ["O", "2a", 0, 0, 0.5879], ["O", "2b", 0.5, 0, 0.6118], ["O", "4c", 0.2454, 0, 0.0788], ["Se", "2a", 0, 0, 0.3121], ["Se", "4c", 0.3513, 0, 0.3478]], "relaxed_in": "r²SCAN", "starting_structure": "a calculated one from the Alexandria database"}, "values": {"r²SCAN_gap_without_the_coupling_eV": 1.32, "r²SCAN_gap_with_the_coupling_eV": 1.3, "valence_top_at": "zone-boundary point k = (0.5, 0, 0)", "conduction_bottom_at": "zone-boundary point k = (0.5, 0, 0)", "valence_spin_splitting_meV": 0, "valence_spin_splitting_coefficient_α_eV_Å": "under 0.05", "conduction_spin_splitting_meV": 0, "conduction_spin_splitting_coefficient_α_eV_Å": 0.12}, "ground_state": {"method": "r²SCAN", "program": "dft", "energy_above_hull_meV_per_atom": 27, "magnetic_order": "none"}, "notes_on_the_results": {"notes": ["Without the coupling, neither edge is a threefold level that lies clear of the other bands, so no split-off energy is given.", "Spins at the valence edge: the band's two branches lie within 1 meV of each other. Near the zone-boundary point k = (0.5, 0, 0) they have no splitting that is linear in k, or one with a coefficient under 0.05 eV Å. The fit gives about 0.025, which is too small to be resolved here.", "Spins at the conduction edge: the band's two branches lie within 1 meV of each other. Near the zone-boundary point k = (0.5, 0, 0) they part by 2αk, with a linear coefficient α of 0.12 eV Å along [1 0 0], under 0.05 along [0 1 0], and next to nothing at right angles to both. The spins mix Rashba's pattern with Dresselhaus's. Their component along any one axis makes up at most 90% of their squared length, with each direction of k weighted by its splitting squared. Rashba's pattern makes up 80% of the spins' squared length, with the same weights."]}, "run_times": {"this_property": ["r²SCAN+SOC single point with band energies (11 atoms, 48 k-points, with a search for the band edges over many further k-points): 30 s on 16 vCPUs (AMD EPYC)."]}}